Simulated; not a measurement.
{"formula": "La8MgAg2", "space_group": "C2/m", "property": "Bader charges", "method": {"name": "r²SCAN, with Bader's analysis of the density", "program": "our DFT code", "known_error": "In our tests on over 100 crystals, our DFT code's and VASP's mean charges of an element differed by 0.01 e in the median, and by about 0.3 e at most, in perchlorates, where our DFT code's match a calculation with all the electrons."}, "notes": ["Sites are numbered by element in the order of the structure's list, and are given only where an element's atoms differ by 0.05 e or more.", "A Bader charge is not an oxidation state: in a salt it's usually smaller, and in an alloy it also counts how the atoms share the space.", "Our own script averages the atoms' charges, and gives any maximum of the density on a bond between two like atoms of a non-metal or metalloid to those atoms.", "Electrons between the atoms, as in an electride, count as an atom's unless the density has a maximum there."], "values": {"mean_charges_e": {"La": 0.47, "Mg": -0.73, "Ag": -1.52}, "charges_of_unlike_sites_e": {"La1": 0.75, "La2": 0.15, "La3": 0.9, "La4": 0.09}, "mean_basin_volumes_Å3": {"La": 32.6, "Mg": 32.9, "Ag": 33.6}}, "structure": {"cell": {"a": 16.883, "b": 5.598, "c": 8.898, "beta": 120.88}, "sites": [["La", "4i", 0.0985, 0, 0.4606], ["La", "4i", 0.1842, 0, 0.9602], ["La", "4i", 0.3536, 0, 0.787], ["La", "4i", 0.4286, 0, 0.2705], ["Mg", "2a", 0, 0, 0], ["Ag", "4i", 0.2715, 0, 0.3732]], "relaxed_in": "r²SCAN", "starting_structure": "a calculated one from the Alexandria database"}, "ground_state": {"method": "r²SCAN", "program": "our DFT code", "energy_above_hull_meV_per_atom": 28, "magnetic_order": "none"}, "run_times": {"this_property": ["Our DFT code, r²SCAN single point with Bader charges (11 atoms, 240 k-points): 21 s on 16 vCPUs (AMD EPYC)."]}}